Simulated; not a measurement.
{"formula": "Rb3ZnH5", "space_group": "I4/mcm", "property": "Seebeck coefficient against doping and temperature", "of": {"carriers": "electrons"}, "method": {"name": "Boltzmann equation at a constant relaxation time, on HSE06's bands with spin–orbit coupling, as our own script fitted them to its levels and r²SCAN's", "program": "The DFT code and BoltzTraP2 26.3.1", "known_error": "In our only tests with gaps over 1 eV in r²SCAN, on three oxides and TiCoSb, whose gaps reach 2.2 eV, it fell short of all 14 measured coefficients, typically by a third."}, "notes": ["BoltzTraP2 interpolated the bands from 102 k-points that symmetry leaves distinct, and misses further points near the edges by about 2 meV.", "Each mass is that of one parabolic band with as many electrons and the same conductivity or Seebeck coefficient.", "The values without an axis are for grains of all orientations side by side.", "While one sign of carrier conducts, the coefficient depends on how the relaxation time changes with energy, and not on its length. The second set of values has scattering in proportion to the density of states, which in doped crystals missed measurements by more, nearly always falling short, and sometimes had the wrong sign.", "Doping only moves the Fermi level in the static crystal's bands, which is crude at 10²¹ per cm³. Phonon drag and polarons are left out, and whether the crystal can be so doped or so heated isn't calculated.", "The remaining notes are on the crystal's structure and ground state.", "The gap in r²SCAN is typically 20 to 30% too narrow, by our tests."], "structure": {"cell": {"a": 7.833, "c": 11.616}, "sites": [["Rb", "4a", 0, 0, 0.25], ["Rb", "8h", 0.1787, 0.6787, 0], ["Zn", "4b", 0, 0.5, 0.25], ["H", "4c", 0, 0, 0], ["H", "16l", 0.1201, 0.6201, 0.334]], "relaxed_in": "r²SCAN", "starting_structure": "a calculated one from the Materials Project"}, "values": {"net_doping_per_cm3": [1e+18, 1e+19, 1e+20, 1e+21], "seebeck_coefficient_microvolt_per_K": {"300 K": [-554, -357, -172, -53], "600 K": [-648, -451, -258, -97], "900 K": [-703, -504, -309, -130]}, "seebeck_coefficient_with_scattering_by_density_of_states_microvolt_per_K": {"300 K": [-508, -313, -140, -35], "600 K": [-605, -407, -217, -66], "900 K": [-656, -458, -263, -90]}, "seebeck_coefficient_by_axis_microvolt_per_K": {"a": {"300 K": [-550, -353, -171, -59], "600 K": [-656, -459, -267, -106], "900 K": [-715, -517, -321, -141]}, "c": {"300 K": [-559, -361, -172, -46], "600 K": [-641, -443, -248, -86], "900 K": [-690, -491, -295, -117]}}, "conductivity_over_relaxation_time_1e18_per_ohm_m_s": {"300 K": [0.037, 0.37, 3.5, 36], "600 K": [0.035, 0.35, 3.5, 36], "900 K": [0.035, 0.35, 3.5, 35]}, "conductivity_over_relaxation_time_by_axis_1e18_per_ohm_m_s": {"a": {"300 K": [0.027, 0.27, 2.5, 29], "600 K": [0.026, 0.26, 2.6, 30], "900 K": [0.027, 0.27, 2.7, 30]}, "c": {"300 K": [0.058, 0.57, 5.6, 49], "600 K": [0.054, 0.54, 5.3, 48], "900 K": [0.051, 0.51, 5.0, 46]}}, "fermi_level_above_the_conduction_band_bottom_eV": {"300 K": [-0.1, -0.04, 0.03, 0.21], "600 K": [-0.26, -0.14, -0.01, 0.21], "900 K": [-0.44, -0.26, -0.07, 0.19]}, "conductivity_mass_in_electron_masses": {"300 K": [0.76, 0.76, 0.8, 0.78], "600 K": [0.8, 0.8, 0.81, 0.79], "900 K": [0.8, 0.8, 0.81, 0.8]}, "seebeck_mass_in_electron_masses": {"300 K": [1.6, 1.6, 1.6, 1.8], "600 K": [1.7, 1.7, 1.7, 1.7], "900 K": [1.7, 1.7, 1.7, 1.7]}, "highest_power_factor_over_relaxation_time_1e10_W_per_m_K2_s": {"300 K": 11, "600 K": 35, "900 K": 60}, "doping_at_that_power_factor_per_cm3": {"300 K": 6e+20, "600 K": 7e+20, "900 K": 9e+20}, "seebeck_coefficient_at_that_power_factor_microvolt_per_K": {"300 K": -73, "600 K": -117, "900 K": -141}, "with_a_coefficient_of_at_least_100_microvolt_per_K": {"highest_power_factor_over_relaxation_time_1e10_W_per_m_K2_s": {"300 K": 11}, "doping_at_that_power_factor_per_cm3": {"300 K": 2e+20}, "seebeck_coefficient_at_that_power_factor_microvolt_per_K": {"300 K": -134}}, "gap_of_these_bands_eV": 4.32}, "ground_state": {"method": "r²SCAN", "program": "dft", "energy_above_hull_meV_per_atom": 0, "magnetic_order": "none"}, "notes_on_the_results": {"notes": ["The bands are r²SCAN's, corrected by a fit to HSE06's own levels at 37 k-points. Near the edges the fit misses a point that is left out of it by about 8 meV, on average.", "The bands have a gap of 4.32 eV, against a gap of 3.73 eV in r²SCAN with spin–orbit coupling.", "Within 0.3 eV of their bottom, the conduction bands have minima at a point near k = (0.22, 0, 0) (4 valleys), at Γ (one valley, 0.10 eV higher) and at Γ (one valley, 0.13 eV higher). Here k is in the reciprocal axes of the conventional cell. Valleys with a barrier of under 15 meV between them count as one.", "The highest power factor is sought among the dopings of 10¹⁷ to 10²¹ per cm³ that give the coefficient the carriers' own sign, and leave the Fermi level within 0.5 eV of the gap. At 300 K its coefficient is under 100 μV/K in size, so the carriers' own conduction of heat would leave a poor thermoelectric."]}, "run_times": {"this_property": ["r²SCAN+SOC single point with band energies, 4 runs (18 atoms, 3×3×3 k-mesh): from 8 s (bands at 18 k-points) to 41 s (bands at 63 k-points) on 16 vCPUs, summing to 90 s.", "Gaussian-process model of a hybrid's correction to the bands, 3 runs: 1 s each on 4 vCPUs, summing to 3 s.", "HSE06+SOC single point with band energies, 2 runs (18 atoms, 16 k-points, light settings): 61 s (bands at 14 k-points) and 2.5 min (bands at 18 k-points) on 16 vCPUs.", "BoltzTraP2, band interpolation and Boltzmann transport (18 atoms, 10 bands, 102 irreducible k-points): 3 s on 4 vCPUs (AMD EPYC).", "BoltzTraP2, band interpolation and search for valleys (18 atoms, 10 bands, 102 irreducible k-points): 2 s on 4 vCPUs (AMD EPYC).", "Together these used 81 vCPU-minutes."]}}